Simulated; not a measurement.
{"formula": "RbThTcN4", "space_group": "P2_1/m", "property": "relaxed structure and formation energy", "method": {"name": "r²SCAN", "program": "our DFT code", "known_error": "On compounds other than oxides and halides in our tests, it missed measured formation enthalpies by 0.06 eV per atom and volumes by 1.6% on average. Its competing phases and elements may have used any of our builds. Put on one zero, their energies agreed within 0.13 meV per atom in nine of ten, but about one magnetic run in fifty ended in another state."}, "notes": ["A learned potential took the relaxation's first steps, and DFT finished it. No distortion of lower symmetry was looked for, except any that an order of spins or orbitals brings, so the crystal may be unstable against one.", "The values with spin–orbit coupling rest on a further run, with no atom moved. All the others leave it out. In our tests on ThN and ThTe, the coupling raised the formation energy by 0.01 eV per atom in our DFT code, but by 0.06 and 0.03 in VASP.", "The hull is built from a list of measured and predicted phases of these elements, in the same method. Most of those were relaxed by a learned potential and then loosely by DFT, which in a few left the potential's cell as it was.", "In our tests the cohesive energies of 22 transition metals missed by 0.4 eV per atom on average, and a compound carries its elements' errors in proportion.", "In our tests the cohesive energies of Th to Cm missed by up to 1 eV per atom.", "The density takes Tc's mass number as 98.", "A label such as N1 counts that element's sites, in the structure's order.", "The formation energy is relative to bcc Rb, fcc Th, hcp Tc and N₂ molecules.", "Our list of phases has no other structure of this formula, so none was compared.", "One of its competing phases is an azide, and r²SCAN makes azides too stable beside N₂. In our tests without dispersion, 11 metal azides all came out below their measured formation enthalpies (Gray and Waddington, 1956, Proc. R. Soc. Lond. A 235, 106), by 0.5 to 1.1 eV for each N₃ group. So an azide can seem stable though the real one would release energy by giving off N₂.", "The gap in r²SCAN is typically 20 to 30% too narrow, by our tests."], "values": {"formation_energy_eV_per_atom": -0.798, "energy_above_hull_meV_per_atom": 35, "cohesive_energy_eV_per_atom": 5.38, "band_gap_eV": 2.35, "gap_is_direct": false, "least_direct_gap_eV": 2.45, "density_g_per_cm3": 5.61, "volume_Å3_per_atom": 19.95, "magnetic_order": "none", "formation_energy_with_spin_orbit_eV_per_atom": -0.796, "band_gap_with_spin_orbit_eV": 2.32, "least_direct_gap_with_spin_orbit_eV": 2.45, "dimensions_of_bonding": 3, "is_polar": false, "nearest_neighbours_Å": {"Tc–N": 1.76, "Th–N": 2.4, "Rb–N": 3.0}, "neighbours": {"Rb": "8 N (6 at 3.00 to 3.18 and 2 at 3.64 Å)", "Th": "8 N (6 at 2.40 to 2.54 and 2 at 3.25 Å), 4 Tc (1 at 3.16, 1 at 3.20 and 2 at 3.43 Å), 2 Th at 3.96 Å and 2 Rb at 3.98 and 3.99 Å", "Tc": "4 N (1 at 1.76, 1 at 1.79 and 2 at 1.82 Å) and 4 Th (1 at 3.16, 1 at 3.20 and 2 at 3.43 Å) [TcN₄ tetrahedron, angles 100 to 118°]", "N1": "1 Tc at 1.79 Å, 1 Th at 2.43 Å and 3 Rb (1 at 3.15 and 2 at 3.18 Å)", "N2": "1 Tc at 1.76 Å, 3 Th (1 at 2.49 and 2 at 3.25 Å) and 1 Rb at 3.00 Å", "N3": "1 Tc at 1.82 Å, 2 Th at 2.40 and 2.54 Å and 2 Rb at 3.16 and 3.64 Å"}, "shortest_distances_of_other_pairs_Å": {"Rb–Tc": 3.68}, "lowest_mixture_of_other_formulas": [{"formula": "Th3TcN6", "space_group": "Cmc2_1", "share_of_atoms": 0.476, "formation_energy_eV_per_atom": -1.433, "structure_is_from": "Alexandria"}, {"formula": "RbTcN2", "space_group": "Pbcm", "share_of_atoms": 0.327, "formation_energy_eV_per_atom": -0.31, "structure_is_by_analogy": true}, {"formula": "RbN3", "space_group": "I4/mcm", "share_of_atoms": 0.109, "formation_energy_eV_per_atom": -0.183, "structure_is_from": "the Materials Project"}, {"formula": "Rb5Tc2N6", "space_group": "C2/c", "share_of_atoms": 0.088, "formation_energy_eV_per_atom": -0.33, "structure_is_from": "Alexandria"}], "energy_above_that_mixture_meV_per_atom": 35}, "structure": {"cell": {"a": 6.193, "b": 5.889, "c": 7.929, "beta": 105.04}, "sites": [["Rb", "2e", 0.2162, 0.25, 0.4257], ["Th", "2e", 0.2794, 0.25, 0.9394], ["Tc", "2e", 0.7508, 0.25, 0.8452], ["N", "2e", 0.9358, 0.25, 0.7057], ["N", "2e", 0.9406, 0.25, 0.0541], ["N", "4f", 0.4416, 0.5129, 0.1688]], "relaxed_in": "r²SCAN", "before_relaxation": {"source": "a calculated one from the Alexandria database", "space_group": "P2_1/m", "cell": {"a": 6.228, "b": 5.977, "c": 8.026, "beta": 104.19}, "sites": [["Rb", "2e", 0.2093, 0.25, 0.4201], ["Th", "2e", 0.2849, 0.25, 0.9407], ["Tc", "2e", 0.7582, 0.25, 0.8487], ["N", "2e", 0.9467, 0.25, 0.7093], ["N", "2e", 0.9477, 0.25, 0.0555], ["N", "4f", 0.4367, 0.5141, 0.1641]]}}, "notes_on_the_results": {"notes": ["Through its 8 N, Th shares edges with 4 Th and 4 Tc, and corners with 2 Th. Through its 4 N, Tc shares edges with 4 Th. That count leaves out Rb.", "Technetium and thorium have no stable isotopes, so this crystal is radioactive.", "No moments survive from a start with parallel spins.", "The band gap is indirect, from a point near k = (0.1, 0.33, −0.17) to the zone-boundary point k = (0.5, 0, 0). The least direct gap lies at a point near k = (0.43, 0, −0.01). Here k is in the reciprocal axes of the conventional cell."]}, "run_times": {"relaxation_and_ground_state": ["The learned potential PET-MAD, first guess at the structure, which DFT may not use (14 atoms): 14 s on 4 vCPUs (AMD EPYC).", "Our DFT code, r²SCAN single point, 2 runs (14 atoms): 9 s (24 k-points) and 24 s (36 k-points, spin-polarised) on 4 vCPUs (Intel Xeon).", "Our DFT code, r²SCAN single point (14 atoms, 150 k-points): 12 s on 16 vCPUs (Intel Xeon).", "Our DFT code, r²SCAN relaxation (14 atoms, 36 k-points, 7 steps): 10 s on 16 vCPUs (Intel Xeon).", "Our DFT code, r²SCAN single point with band energies (14 atoms, 36 k-points, bands at 101 k-points): 16 s on 16 vCPUs (Intel Xeon).", "Our DFT code, r²SCAN single point with band energies, 2 runs (14 atoms, 36 k-points): 12 s (bands at 10 k-points) and 20 s (bands at 40 k-points) on 4 vCPUs (Intel Xeon).", "Our DFT code, r²SCAN+SOC single point with band energies (14 atoms, 24 k-points, bands at 16 k-points): 13 s on 16 vCPUs (Intel Xeon).", "Together these used 19 vCPU-minutes."]}}